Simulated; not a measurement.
{"material": "amorphous B₅₅C₂₄H₁₄N₇ at 2.151 g/cm³", "family": "covalent amorphous films", "design": {"base": "B", "second": "H", "second_percent": 14, "third": "N", "third_percent": 7, "fourth": "C", "fourth_percent": 24, "packing": 81}, "nominal_atomic_percent": {"B": 55.0, "C": 24.0, "H": 14.0, "N": 7.0}, "method": "One cell of this glass, which learned potentials quenched from the melt and DFT then relaxed. One cell's values scatter about the glass's. Springs hindered gas molecules from forming while it was hot, and where there is Si they also hinder any O from bonding to C or H. The density is an input. So fast a quench leaves far more dangling bonds than a real film has, and the composition may really crystallise or unmix. VASP then calculated the cells in r²SCAN+rVV10 at one k-point, without spin. A cell counts as relaxed if no force is over 0.15 eV/Å. A learned potential proposes how the ions follow a strain or a field, and directions in which it slides are pinned. That can leave one cell's modulus a fifth too high. The moduli are Voigt's averages, an upper bound. Neighbours are counted within 0.4 Å of the sum of their covalent radii but not across four-membered rings, and their means are over the atoms other than hydrogen. The mean bond length averages each kind of bond's median, and leaves out bonds to hydrogen. The formation energy is from the elements' crystals and molecules, whose runs had their own cutoff and k-meshes, with no correction. The electrons' responses are plain r²SCAN's. The spectrum is of independent electrons on a finer mesh, with the empty bands raised by HSE06's shift. The index is at 633 nm, from ε∞ in a finite field, with that spectrum's dispersion. A defect's absorption can pull a cell's index below √ε∞.", "check_against_measurements": {"summary": "Against measurements on deposited films, at their measured densities, this method's mean error, and its root-mean-square error in a change, were: Young's modulus 15% high and 31% (9 cases, and 4 with no value); index 31% high and 76% (10 cases, and 7 with no value); dielectric constant κ 4% low and 23% (13 cases, and 1 with no value). Over amorphous materials of all sorts, they were 1% high and 2% for 50 bond lengths, and 1% high and 13% for 53 coordination numbers. The index did no better than predicting no change. No formation energy or thermal conductivity was compared.", "properties": {"Young's modulus": {"bar": "missed, with an error in a change of 31%, against a bar of 22% and 143% for predicting no change", "least_change_taken_as_resolved": "37%"}, "dielectric constant κ": {"bar": "missed, with an error in a change of 23%, against a bar of 15% and 40% for predicting no change", "least_change_taken_as_resolved": "27%"}, "mean bond length": {"bar": "missed, with an error in a change of 2.7% among films, against a bar of 2% and 22% for predicting no change", "least_change_taken_as_resolved": "4%"}, "mean coordination number": {"bar": "missed, with an error in a change of 13% (15% among films), against a bar of 10% and 69% for predicting no change", "least_change_taken_as_resolved": "17%"}}, "failed": {"refractive index": "an error in a change of 76%, against a bar of 3.5% and 18% for predicting no change"}}, "atoms_in_the_cell": {"B": 60, "C": 26, "H": 15, "N": 7}, "density_g_per_cm3": 2.151, "youngs_modulus_gpa": 243.251, "mean_coordination": 4.527, "mean_bond_length_angstrom": 1.67, "formation_energy_ev_per_atom": 0.09, "pressure_gpa": -0.32, "bulk_modulus_gpa": 147.581, "shear_modulus_gpa": 99.262, "failures": [], "structure_from_the_learned_potential": {"cubic_cell_side_angstrom": 9.395, "positions_angstrom": {"B": [[8.64, 0.18, 2.104], [4.84, 4.371, 0.884], [0.098, 6.705, 0.743], [6.119, 5.518, 3.256], [5.593, 5.358, 7.527], [7.452, 6.04, 9.104], [1.084, 4.784, 6.873], [6.622, 0.298, 6.965], [6.495, 4.665, 1.516], [1.573, 2.249, 1.173], [3.371, 1.765, 1.369], [6.732, 7.208, 3.651], [2.586, 9.004, 6.306], [9.164, 4.874, 1.008], [9.348, 6.321, 5.122], [3.487, 8.398, 3.274], [9.086, 1.722, 2.72], [9.323, 6.097, 2.307], [7.345, 1.015, 4.703], [4.781, 2.588, 4.895], [2.121, 6.281, 4.885], [4.82, 4.314, 4.592], [4.095, 7.368, 7.176], [6.135, 2.662, 8.138], [3.831, 3.389, 3.371], [4.267, 5.456, 3.426], [4.552, 8.643, 1.845], [5.132, 5.81, 1.866], [7.881, 8.519, 9.214], [3.61, 4.678, 2.008], [6.705, 2.563, 4.393], [7.857, 4.521, 6.643], [8.345, 7.183, 3.21], [1.599, 6.457, 1.593], [1.563, 3.538, 4.778], [5.08, 9.162, 3.4], [5.24, 1.157, 9.214], [9.292, 4.389, 2.71], [3.365, 8.752, 9.227], [4.412, 8.032, 4.717], [8.718, 2.14, 4.477], [5.293, 7.165, 9.219], [6.583, 4.27, 4.297], [5.588, 1.092, 4.341], [2.156, 1.415, 2.825], [1.115, 8.954, 2.062], [1.04, 8.551, 4.022], [1.263, 5.226, 0.184], [3.691, 5.46, 5.415], [6.943, 3.412, 2.784], [5.982, 3.623, 5.662], [2.991, 1.989, 5.217], [1.19, 3.894, 1.339], [6.392, 8.139, 2.064], [1.629, 7.177, 7.847], [5.825, 3.059, 1.458], [3.449, 6.784, 4.041], [7.579, 5.813, 4.427], [3.006, 4.966, 7.374], [8.602, 0.522, 3.792]], "C": [[9.281, 3.7, 6.651], [5.568, 1.233, 7.653], [0.72, 1.113, 1.727], [4.11, 0.427, 0.724], [0.203, 3.048, 5.36], [5.957, 8.19, 4.592], [2.203, 5.049, 1.541], [2.052, 4.844, 5.577], [1.023, 7.481, 5.202], [8.063, 5.965, 5.987], [8.481, 3.074, 2.964], [1.834, 8.293, 9.025], [7.934, 9.27, 7.808], [6.404, 0.017, 5.411], [2.243, 1.119, 6.272], [9.066, 5.654, 3.738], [4.245, 3.078, 1.846], [7.4, 9.117, 1.209], [1.631, 5.588, 8.081], [1.412, 7.827, 1.021], [7.725, 4.726, 0.457], [9.144, 8.536, 3.223], [1.619, 7.83, 6.462], [4.248, 5.882, 6.839], [2.506, 2.62, 3.904], [6.397, 3.981, 7.165]], "H": [[4.546, 4.375, 9.136], [8.64, 8.749, 7.162], [3.944, 2.583, 5.888], [9.195, 2.946, 7.451], [7.631, 6.81, 6.52], [4.667, 9.227, 6.39], [2.443, 1.508, 7.282], [2.532, 2.052, 0.297], [7.648, 3.814, 9.277], [4.684, 1.377, 7.044], [8.377, 0.862, 8.029], [1.212, 9.165, 8.792], [6.901, 0.671, 1.038], [1.167, 1.209, 6.127], [3.248, 3.811, 7.618]], "N": [[3.97, 8.509, 6.153], [8.365, 7.124, 9.294], [4.267, 7.832, 8.531], [5.309, 7.282, 1.322], [6.037, 2.321, 0.173], [6.153, 6.274, 8.495], [2.173, 9.231, 3.26]]}}, "structure_relaxed_by_dft": {"cubic_cell_side_angstrom": 9.395, "positions_angstrom": {"B": [[8.649, 0.209, 2.032], [4.9, 4.361, 0.927], [0.097, 6.753, 0.736], [6.18, 5.317, 3.255], [5.596, 5.371, 7.553], [7.462, 6.04, 9.098], [0.911, 4.781, 6.851], [6.575, 0.31, 7.014], [6.538, 4.623, 1.533], [1.641, 2.222, 1.206], [3.387, 1.772, 1.406], [6.768, 7.287, 3.709], [2.567, 9.026, 6.286], [9.226, 4.874, 0.958], [0.169, 6.053, 5.156], [3.504, 8.37, 3.291], [9.069, 1.727, 2.696], [0.05, 6.182, 2.32], [7.264, 0.954, 4.651], [4.77, 2.626, 4.942], [2.156, 6.203, 4.923], [4.953, 4.371, 4.559], [4.122, 7.393, 7.237], [6.09, 2.663, 8.177], [3.814, 3.472, 3.404], [4.277, 5.421, 3.428], [4.578, 8.624, 1.873], [5.198, 5.82, 1.93], [7.896, 8.494, 9.172], [3.634, 4.685, 2.013], [6.631, 2.513, 4.464], [7.802, 4.472, 6.685], [8.338, 7.175, 3.079], [1.641, 6.474, 1.584], [1.414, 3.503, 4.757], [5.204, 9.141, 3.364], [5.218, 1.158, 9.237], [9.25, 4.433, 2.672], [3.324, 8.758, 9.234], [4.435, 7.862, 4.865], [8.583, 2.136, 4.473], [5.282, 7.15, 9.254], [6.653, 4.215, 4.363], [5.482, 1.062, 4.394], [2.138, 1.408, 2.862], [1.075, 8.952, 2.034], [1.067, 8.519, 3.982], [1.297, 5.217, 0.118], [4.173, 5.885, 5.226], [6.988, 3.391, 2.858], [5.954, 3.604, 5.718], [3.051, 2.012, 5.215], [1.271, 3.889, 1.274], [6.398, 8.229, 2.054], [1.584, 7.201, 7.826], [5.85, 3.023, 1.493], [3.411, 6.787, 4.009], [7.594, 5.857, 4.397], [3.013, 5.066, 7.405], [8.507, 0.515, 3.711]], "C": [[9.189, 3.596, 6.72], [5.524, 1.241, 7.672], [0.745, 1.09, 1.733], [4.097, 0.413, 0.755], [0.071, 2.951, 5.383], [5.938, 8.116, 4.709], [2.248, 5.042, 1.473], [1.548, 4.931, 5.416], [1.027, 7.476, 5.184], [8.085, 5.891, 5.964], [8.555, 3.094, 2.957], [1.788, 8.332, 8.963], [7.893, 9.262, 7.794], [6.329, 0.014, 5.48], [2.293, 1.14, 6.29], [9.039, 5.69, 3.688], [4.284, 3.057, 1.902], [7.419, 9.117, 1.149], [1.626, 5.623, 8.021], [1.407, 7.842, 0.98], [7.764, 4.734, 0.462], [9.162, 8.545, 3.178], [1.59, 7.854, 6.405], [4.261, 5.927, 6.822], [2.46, 2.675, 3.926], [6.351, 3.987, 7.224]], "H": [[4.572, 4.388, 9.184], [8.593, 8.778, 7.102], [3.891, 2.725, 5.918], [9.075, 2.838, 7.51], [7.756, 6.774, 6.516], [4.63, 9.246, 6.361], [2.537, 1.488, 7.31], [2.562, 2.024, 0.313], [7.677, 3.825, 9.266], [4.649, 1.376, 7.041], [8.327, 0.852, 8.063], [1.153, 9.205, 8.741], [6.935, 0.673, 0.942], [1.212, 1.284, 6.179], [3.173, 3.869, 7.45]], "N": [[3.94, 8.494, 6.203], [8.397, 7.112, 9.234], [4.221, 7.801, 8.589], [5.323, 7.273, 1.352], [6.051, 2.291, 0.207], [6.158, 6.296, 8.512], [2.241, 9.245, 3.356]]}}, "run_times": ["melt and quenches on learned NEPs in LAMMPS, and an anneal on PET-MAD-S 1.6, 6 runs (108 to 113 atoms): 3,643 to 7,001 s each on 4 vCPUs (AMD EPYC, Intel Xeon).", "r²SCAN+rVV10 relaxation in VASP, 6 runs (108 to 113 atoms): 521 to 847 s each on 16 vCPUs (AMD EPYC, Intel Xeon).", "r²SCAN response to a field in VASP, 4 runs (111 to 113 atoms): 795 to 1,483 s each on 16 vCPUs (AMD EPYC).", "r²SCAN+rVV10 force constants in VASP, 4 runs (111 to 113 atoms): 368 to 1,148 s each on 16 vCPUs (AMD EPYC, Intel Xeon).", "r²SCAN+rVV10 elastic constants in VASP, 5 runs (108 to 113 atoms): 544 to 1,010 s each on 16 vCPUs (AMD EPYC, Intel Xeon).", "HSE06 levels in VASP, 4 runs (111 to 113 atoms): 43 to 89 s each on 16 vCPUs (AMD EPYC, Intel Xeon).", "r²SCAN optical spectrum in VASP, 4 runs (111 to 113 atoms): 245 to 339 s each on 16 vCPUs (AMD EPYC).", "r²SCAN+rVV10 elastic constants in VASP, with no result: 497 s on 16 vCPUs (AMD EPYC)."]}